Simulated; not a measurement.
{"formula": "La3P2S", "space_group": "P-3m1", "property": "Bader charges", "method": {"name": "r²SCAN+rVV10, with Bader's analysis of the density", "program": "our DFT code", "known_error": "In our tests on over 100 crystals, our DFT code's and VASP's mean charges of an element differed by 0.01 e in the median, and by about 0.3 e at most, in perchlorates, where our DFT code's match a calculation with all the electrons."}, "notes": ["A Bader charge is not an oxidation state: in a salt it's usually smaller, and in an alloy it also counts how the atoms share the space.", "Our own script averages the atoms' charges, and gives any maximum of the density on a bond between two like atoms of a non-metal or metalloid to those atoms.", "Electrons between the atoms, as in an electride, count as an atom's unless the density has a maximum there."], "caution": "The crystal's structure or ground state is in some doubt; see the notes after the results.", "structure": {"cell": {"a": 4.237, "c": 10.374}, "sites": [["La", "1a", 0, 0, 0], ["La", "2d", "1/3", "2/3", 0.3288], ["P", "2d", "1/3", "2/3", 0.8291], ["S", "1b", 0, 0, 0.5]], "relaxed_in": "r²SCAN+rVV10", "starting_structure": "a calculated one from the Open Quantum Materials Database"}, "values": {"mean_charges_e": {"La": 1.68, "P": -1.78, "S": -1.46}, "mean_basin_volumes_Å3": {"La": 22.4, "P": 32.0, "S": 29.9}}, "ground_state": {"method": "r²SCAN+rVV10", "program": "our DFT code", "energy_above_hull_meV_per_atom": 10, "magnetic_order": "none"}, "notes_on_the_results": {"notes": ["The remaining notes are on the crystal's structure and ground state.", "The crystal lies 10 meV per atom above another structure of this formula, one from Alexandria in space group Immm."]}, "run_times": {"this_property": ["Our DFT code, r²SCAN+rVV10 single point with Bader charges (6 atoms, 576 k-points): 17 s on 4 vCPUs (Intel Xeon)."]}}